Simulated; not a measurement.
{"formula": "MgTi2O5", "space_group": "Cmcm", "property": "electronic permittivity and Born charges", "method": {"name": "HSE06 perturbation theory, with the ions held, on the structure from r²SCAN", "program": "dft", "known_error": "In our tests of HSE06 on 19 crystals without moments, the electronic permittivity was typically 2% from the measured one, and at worst 35% too low."}, "notes": ["The indices and the reflectance, at normal incidence, hold well below the gap and above the vibrations, and the polarisability is by Clausius and Mossotti's relation. A single permittivity is a mean over directions, and the single index and the reflectance follow from the mean electronic permittivity. The principal indices are listed lowest first, and the birefringence is their spread.", "Tensors have x along a and y in the plane of a and b, and a Born tensor is that of the atom at its site's listed position, with a row for each direction of the field. An element's sites are numbered in the structure's order.", "The structure's stability wasn't tested in HSE06.", "The remaining notes are on the crystal's structure and ground state.", "In a wide-gap oxide of Ti, V, Nb, Ta, Mo or W, the gap in r²SCAN is typically 0 to 15% below the measured edge of absorption, by our tests."], "structure": {"cell": {"a": 3.728, "b": 9.724, "c": 10.015}, "sites": [["Mg", "4c", 0, 0.196, 0.25], ["Ti", "8f", 0, 0.1328, 0.5672], ["O", "4c", 0, 0.7833, 0.25], ["O", "8f", 0, 0.0465, 0.113], ["O", "8f", 0, 0.3137, 0.0623]], "relaxed_in": "r²SCAN", "starting_structure": "a calculated one from the Materials Project"}, "values": {"electronic_permittivity": 4.3, "refractive_index": 2.07, "principal_refractive_indices": [2.006, 2.097, 2.114], "birefringence": 0.108, "reflectance_below_the_gap": 0.122, "electronic_polarisability_Å3_per_formula_unit": 11.3, "electronic_permittivity_tensor": [[4.47, 0, 0], [0, 4.4, 0], [0, 0, 4.02]], "born_charges_e": [{"site": "Mg", "mean": 2.22, "tensor": [[1.81, 0, 0], [0, 2.4, 0], [0, 0, 2.44]]}, {"site": "Ti", "mean": 5.17, "tensor": [[5.7, 0, 0], [0, 5.32, 0.41], [0, 0.94, 4.49]]}, {"site": "O1", "mean": -2.58, "tensor": [[-1.86, 0, 0], [0, -1.69, 0], [0, 0, -4.18]]}, {"site": "O2", "mean": -2.2, "tensor": [[-0.97, 0, 0], [0, -3.53, 0.26], [0, 0.31, -2.1]]}, {"site": "O3", "mean": -2.79, "tensor": [[-4.71, 0, 0], [0, -2.15, -0.43], [0, -0.24, -1.52]]}]}, "measured": ["Measured: refractive index 2.23 (at 589 nm, greatest principal value).", "Measured: refractive index 2.19 (at 589 nm, middle principal value)."], "ground_state": {"method": "r²SCAN", "program": "dft", "energy_above_hull_meV_per_atom": 0, "magnetic_order": "none"}, "notes_on_the_results": {"notes": ["The field's k-mesh was a little too coarse. So the response is corrected by two thirds of the change that r²SCAN shows from that mesh to a converged one, since HSE06's electronic permittivity changed by about that share in our tests. Uncorrected, its mean is 4.25."]}, "run_times": {"this_property": ["HSE06 single point (16 atoms, 16 k-points): 27 s on 16 vCPUs (AMD EPYC).", "HSE06 DFPT permittivity and Born charges with their ground state (16 atoms, 16 k-points): 3.9 min on 16 vCPUs (AMD EPYC).", "r²SCAN DFPT permittivity and Born charges with their ground state (16 atoms, 16 k-points): 1.7 min on 4 vCPUs (AMD EPYC).", "r²SCAN DFPT permittivity and Born charges with their ground state (16 atoms, 48 k-points, 256-point k-mesh for the field's response in a reduced basis): 3.9 min on 16 vCPUs (Intel Xeon).", "Together these used 2.3 vCPU-hours."]}}